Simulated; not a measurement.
{"step": "CH3CH2I* → CH2CH2I* + H*", "covered_by": "(Cp)*, 3 in the cell, or 1.9 a nm²", "abbreviations": {"Cp": "cyclopentadienyl, C5H5"}, "face": "Ru(0001)", "about": "Part of a network of reactions for the thermal atomic layer deposition of Ru on itself. The slab was cut from the crystal at rev-vdW-DF2's lattice (a = 2.711, c = 4.276 Å), and is 6.4 Å thick, with its lowest 50% of atoms held. In rev-vdW-DF2's tests of this slab with Cl, CO and an adatom, a finer k-mesh than the energies' moved an energy of adsorption by up to 0.01 eV (0.5%), a wider cell (where the site was the same) by 0.01 eV (0.6%), and more held layers by 0.07 eV (3.3%), where the percentages are of those energies' mean size.", "method": "Plane-wave PAW DFT in our DFT code. rev-vdW-DF2 made the structures and vibrations, from starts that learned potentials proposed, and r²SCAN+rVV10, optB88-vdW and RPBE are single points on those structures. optB88-vdW is close kin to rev-vdW-DF2, so their agreement shows little. RPBE has no dispersion, so it binds large fragments too weakly, to the slab and to each other. A star marks what is adsorbed. Energies are electronic, with no zero-point energy unless they say so. PET-MAD ran with D3 dispersion. The slab is Ru100, with its lowest 50 atoms held, in a cell of 1.59 nm² by 25 Å, with a dipole correction. Its k-mesh is 2×2 shifted for structures and 3×3 shifted for energies, which are extrapolated from a Gaussian smearing of 0.2 eV. Each energy had a search for lower electronic states. rev-vdW-DF2's also tested for a magnet, and the other methods have spin only where it found one. In a bond or a structure the slab's atoms are marked (s) and the layer's (l), and z is from the slab's highest atom under the layer alone. Atoms count as bonded within 1.22 times the sum of their covalent radii plus 0.1 Å, and hollows of different stacking aren't told apart. Wavenumbers are with the slab held still, so by the reduced mass the stretch of a bond to one of its atoms is too low, by up to about half where that atom is much the lighter. The layer is held still too, so the stretch of a heavy atom's bond to one of its light atoms can be several times too low. The layer's copies are spectators, and whatever the equation names is added to them. Every structure has that same count, which stay whole on the slab but are arranged anew, and its energy is taken against the layer alone, as its own search arranged it, which needn't be the lowest way. What is added can squeeze the spectators into the rest of a small cell, which can cost more than on a wide face at this coverage. Only a metal atom that is added, bare or in a complex, may bond to spectators, and not if one of its ligands is their like. Any other bond to one counts as another species, and so as another step. Whether such a layer would form, or last at a process's temperature, isn't tested here. Each reactant and product is at its lowest found, in a cell of its own with the whole layer.", "the_layer_alone_in_rev-vdW-DF2": {"copies_by_their_bonds": {"C to 1 Ru (×5)": 3}}, "search": "The learned potential PET-MAD began 18 scans and 40 guesses with the bonds half made, tried tops in 112 further arrangements of the spectators, and refined the lowest. DFT tried 3 of its lowest paths, and a lower one may exist. Moves between sites, of the spectators too, are taken to be faster than the step.", "known_errors": ["Against 15 barriers of small molecules on Ru, Rh, Ir and NiAl, derived from measurements (three are those of functionals that match molecular beams, one of them RPBE), the mean absolute error was 0.41 eV (46% of the mean size) in rev-vdW-DF2, 0.50 (55%) in r²SCAN+rVV10, 0.35 (39%) in optB88-vdW and 0.16 (18%) in RPBE. On average rev-vdW-DF2 put the 7 from the gas 0.56 eV (77%) too low, the 5 splittings on the surface 0.29 eV (31%) too low and the 3 recombinations 0.28 eV (22%) too high. In rev-vdW-DF2, 29 differences between them of over 0.2 eV (0.87 on average) were 58% off, and 86% had the right sign. So rev-vdW-DF2 missed our pass mark (0.2 eV and 25%, with differences under 50% off and 85% right in sign). RPBE met it. Trends between faces are barely tested. No measured case had a halogen, a precursor or a large ligand, or was on Mo or a silicide.", "That check is of clean faces. Among spectators only two values were checked, water's binding among O on Ru and CO's barrier to burning among O on Rh (with 0.44 of a layer, against the measured 0.5), and the mean absolute error was 0.18 eV (20% of the mean size) in rev-vdW-DF2, 0.33 (37%) in r²SCAN+rVV10, 0.18 (21%) in optB88-vdW and 0.27 (30%) in RPBE. These are too few for a pass.", "A lower arrangement may exist. A fragment that is no step's reactant has seldom had such a start.", "Of 161 random states and tops on covered faces, a search twice as long from another seed found one lower by over 0.1 eV for 29 (18%), by 1.12 eV at most, and only a higher one for 25. It found one for 1 of the 2 that had none.", "In 14 random cases with no spin in the narrower cells, VASP's r²SCAN+rVV10 gave the saddles' heights over their two ends within 0.008 eV of this program's on average (1.0% of their mean size), and 0.04 eV at worst."], "outcome": "The top is a saddle that was converged on DFT's forces, with a negative curvature along its mode. DFT relaxations from its two sides gave the structures before and after it. Those could stop at 0.05 eV/Å, so either may be a shelf and no true minimum. The saddle's mode hardly changes the reacting C–H distance, so it's mainly another motion, such as a turn, a slide or an approach to the slab.", "top_above_the_reactants_eV": {"covered": {"rev-vdW-DF2": 0.13, "r²SCAN+rVV10": 0.16, "optB88-vdW": 0.15, "RPBE": 0.23, "range": "0.10 eV, 60% of their mean size (0.03 eV without RPBE)"}, "clean": {"rev-vdW-DF2": 0.1, "r²SCAN+rVV10": 0.13, "optB88-vdW": 0.11, "RPBE": 0.17}}, "top_above_the_free_molecule_eV": {"covered": {"rev-vdW-DF2": -1.13, "r²SCAN+rVV10": -1.29, "optB88-vdW": -1.12, "RPBE": 0.13, "range": "1.42 eV, 155% of their mean size (0.17 eV without RPBE)", "signs": "differ, but only by RPBE's"}, "clean": {"rev-vdW-DF2": -1.33, "r²SCAN+rVV10": -1.51, "optB88-vdW": -1.28, "RPBE": -0.28}}, "rise_of_the_top_from_the_clean_face_eV": {"rev-vdW-DF2": 0.2, "r²SCAN+rVV10": 0.22, "optB88-vdW": 0.17, "RPBE": 0.41, "range": "0.24 eV, 96% of their mean size (0.05 eV without RPBE)", "signs": "agree"}, "rates": {"about": "By transition-state theory, at kT/h over the highest in free energy of the top and the two sides, with no tunnelling, diffusion or count of equivalent paths. Where two fragments meet, a constant is per site, and is to be multiplied by both coverages. The adsorbate's atoms vibrate harmonically on a rigid slab, with imaginary modes and those under 50 cm⁻¹ raised to that, which understates the entropy of what is loosely bound. They leave out the layer's own vibrations and the entropy of its arrangements. The products apart have no energy here, so no rise to them is counted.", "°C": [200, 300, 400], "forward": {"rev-vdW-DF2_zero_point_change_to_the_top_eV": -0.08, "rev-vdW-DF2_prefactor_over_the_top_at_300_°C_per_s": "8.2e+12", "log10_rate_constant_per_s": {"rev-vdW-DF2": [12.3, 12.5, 12.6], "r²SCAN+rVV10": [12.1, 12.3, 12.4], "optB88-vdW": [12.2, 12.4, 12.5], "RPBE": [11.3, 11.6, 11.9], "range": [1.0, 0.9, 0.7], "range_without_RPBE": [0.2, 0.2, 0.2]}}, "from_the_gas": {"about": "Of an ideal gas that is trapped at every collision, and then either leaves or takes this step, on 15 sites a nm². It assumes a free way to where the path begins, which may be a ready hole in the layer, so the real chance may be orders of magnitude lower.", "collisions_per_site_and_s_at_10_Pa": [6500.0, 5900.0, 5400.0], "log10_chance_per_collision_if_the_way_in_is_free": {"rev-vdW-DF2": [0.0, 0.0, 0.0], "r²SCAN+rVV10": [0.0, 0.0, 0.0], "optB88-vdW": [0.0, 0.0, 0.0], "RPBE": [-4.3, -4.0, -3.8], "range": [4.3, 4.0, 3.8], "range_without_RPBE": [0.0, 0.0, 0.0]}}}, "in_rev-vdW-DF2": {"apart": {"CH3CH2I*": "I to 3 Ru", "H*": "H to 3 Ru"}, "along_the_path": {"before": {"eV_against_the_top_on_the_structures_mesh": -0.02, "parting_C1–H4_Å": 1.12, "bonded": "I to 3 Ru"}, "top": {"eV_against_the_top_on_the_structures_mesh": 0.0, "parting_C1–H4_Å": 1.16, "bonded": "I to 3 Ru"}, "after": {"eV_against_the_top_on_the_structures_mesh": -1.01, "parting_C1–H4_Å": 2.97, "bonded": "H to 3 Ru; I to 3 Ru"}}, "at_the_top": {"bonds_to_the_slab_Å": {"I8–Ru(s)": [2.74, 2.75, 2.85]}, "own_bonds_Å": {"C1–H2": 1.1, "C1–H3": 1.1, "C1–H4": 1.16, "C1–C5": 1.46, "C5–H6": 1.09, "C5–H7": 1.09, "C5–I8": 2.6}, "bader_charge_e": -0.12, "bader_charges_e": {"C1": 0.01, "H2": 0.02, "H3": 0.01, "H4": -0.01, "C5": -0.11, "H6": 0.02, "H7": 0.02, "I8": -0.07}, "work_function_eV": {"the_layer_alone": 3.97, "with_it": 3.77}, "wavenumbers_cm-1": "85i 49 56 59 71 117 130 191 259 589 781 827 944 1073 1150 1239 1311 1396 1429 2248 2929 3014 3034 3122", "to_the_nearest_spectators_Å": ["H2–H(l) 2.64", "I8–H(l) 3.51", "I8–H(l) 4.53"], "structure_Å": "C1 0.00 0.00 3.15; H2 0.49 -0.96 3.38; H3 0.73 0.82 3.25; H4 -0.18 -0.09 2.01; C5 -1.25 0.23 3.87; H6 -1.89 -0.63 4.08; H7 -1.30 1.03 4.61; I8 -2.86 1.41 2.21; Ru(s) -2.93 -0.11 -0.07; Ru(s) -4.29 2.26 -0.11; Ru(s) -1.57 2.26 -0.06; H(l) 0.11 -3.42 2.51; H(l) -6.28 2.12 2.54; H(l) -5.71 -2.10 2.52"}}, "notes": ["CH2CH2I* has no energy on this layer, as no state was found in which both stay whole, with no bond between them that would count as another species.", "Some of the clean face's values are from a cell of another width.", "On the clean face, the saddle's mode hardly changes the reacting C–H distance, so it's mainly another motion, such as a turn, a slide or an approach to the slab.", "Past the top further bonds part, to give C2H4* + H* + I*, so the path doesn't end at the equation's products."], "doubts": ["The barrier to getting through the layer from the gas has no estimate here, and may be what limits this step."], "run_times": ["a search for a fragment's layers with the learned potential PET-MAD (180 atoms): 3,117 s on 16 vCPUs (AMD EPYC).", "anneals by molecular dynamics, and relaxations with a learned potential, and not DFT (130 atoms): 112 s on one shared H100.", "relaxations with a learned potential, and not DFT (130 atoms): 1 s on one shared H100.", "rev-vdW-DF2 relaxation of a slab in our DFT code, 4 runs (130 atoms): 353 to 556 s each on 16 vCPUs (AMD EPYC).", "rev-vdW-DF2 single point on a slab in our DFT code, with a search for lower electronic states, 3 runs (130 to 138 atoms): 96 to 1,744 s each on 16 vCPUs (AMD EPYC, Intel Xeon).", "a search for a fragment's poses with the learned potential PET-MAD (108 atoms): 499 s on 16 vCPUs (AMD EPYC).", "a search for a step's saddles with the learned potential PET-MAD, 2 runs (108 to 138 atoms): 1,918 to 3,527 s each on 16 vCPUs (AMD EPYC, Intel Xeon).", "a search for a fragment's poses among spectators with the learned potential PET-MAD (138 atoms): 684 s on 16 vCPUs (Intel Xeon).", "rev-vdW-DF2 search for a saddle and its ends in our DFT code, with the learned potential PET-MAD choosing the steps (138 atoms): 4,743 s on 16 vCPUs (Intel Xeon).", "r²SCAN+rVV10 single point on a slab in our DFT code, with a search for lower electronic states, 2 runs (130 to 138 atoms): 556 to 996 s each on 16 vCPUs (Intel Xeon).", "optB88-vdW single point on a slab in our DFT code, with a search for lower electronic states, 2 runs (130 to 138 atoms): 99 to 140 s each on 16 vCPUs (AMD EPYC).", "RPBE single point on a slab in our DFT code, with a search for lower electronic states, 2 runs (130 to 138 atoms): 88 to 92 s each on 16 vCPUs (AMD EPYC).", "rev-vdW-DF2 force constants of an adsorbate by finite differences in our DFT code, 2 runs (138 atoms): 1,779 to 2,611 s each on 16 vCPUs (Intel Xeon)."]}